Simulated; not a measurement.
{"formula": "Na5Cd3F12", "space_group": "P-62m", "property": "band gap", "method": {"name": "HSE06, without phonons or spin–orbit coupling", "program": "dft", "known_error": "In our tests HSE06 and r²SCAN disagreed on which magnets are half-metals, as on Co₂MnSi and Co₂FeSi, and we have no test of one spin's gap against measurement."}, "notes": ["HSE06 exaggerates a metal's splitting of the spins, and can make a half-metal of one that really has no such gap, or no moments.", "The calculation keeps the crystal's symmetry, so it could miss a gap that needs orbitals or charges to order, or atoms to pair.", "The remaining notes are on the crystal's structure and ground state.", "r²SCAN can give a metal moments that are too large, or that the real one lacks, and can choose the wrong order."], "caution": "The crystal's structure or ground state is in some doubt; see the notes after the results.", "structure": {"cell": {"a": 9.497, "c": 3.46}, "sites": [["Na", "2c", "1/3", "2/3", 0], ["Na", "3f", 0.2841, 0, 0], ["Cd", "3g", 0.6597, 0, 0.5], ["F", "3f", 0.5185, 0, 0], ["F", "3f", 0.8108, 0, 0], ["F", "6k", 0.1947, 0.4535, 0.5]], "relaxed_in": "r²SCAN", "starting_structure": "a calculated one from the Alexandria database"}, "values": {"band_gap_eV": 0.0, "gap_of_one_spin_eV": 6.57}, "ground_state": {"method": "r²SCAN", "program": "dft", "energy_above_hull_meV_per_atom": 43, "band_gap_eV": 0.0, "magnetic_order": "ferromagnetic", "kind_of_order_is_decided_in_this_method": false}, "notes_on_the_results": {"notes": ["It is a half-metal in HSE06: the majority spin has a gap of 6.57 eV, with the Fermi level about 0.6 eV above the gap's lower edge.", "In r²SCAN it is a half-metal too.", "The remaining notes are on the crystal's structure and ground state.", "The crystal's carriers and moments are those of holes in its anions' p bands. A functional without exact exchange spreads such holes too far, and so can a hybrid on the same symmetric structure. A real crystal would probably trap them, on single anions or in bonds between two, and not be a magnetic metal."]}, "run_times": {"this_property": ["HSE06 single point with band energies (20 atoms, 72 k-points, bands at 5 k-points, spin-polarised): 3.5 min on 16 vCPUs (Intel Xeon)."]}}